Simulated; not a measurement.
{"formula": "ZnTiSn(PO4)3", "space_group": "R3c", "property": "band gap", "method": {"name": "HSE06, without phonons or spin–orbit coupling, but for the values that name the coupling", "program": "dft", "known_error": "In our tests on seven magnetic oxides of Ti or V, HSE06's gap was 0.9 to 2.2 eV wider than the measured one."}, "notes": ["HSE06 can hold up moments and open a false gap in a compound that is really a metal, as many with one d electron or a mixed valence are.", "That is with the moments along c, and is only an estimate, since a magnet's band edges may be other states in the two methods.", "The remaining notes are on the crystal's structure and ground state.", "r²SCAN+U can choose the wrong magnetic order, or give one to a crystal that really has none.", "A U can give moments to a compound with one d electron that really has none, as it does the metal SrVO₃, and VO₂, whose ions really pair."], "caution": "The crystal's structure or ground state is in some doubt; see the notes after the results.", "values": {"band_gap_eV": 2.2, "gap_type": "direct", "valence_top_at": "Γ", "conduction_bottom_at": "Γ", "least_direct_gap_eV": 2.2, "band_gap_with_spin_orbit_eV": 2.2, "sizes_of_the_largest_moments_within_atomic_spheres_μB": {"Ti": 0.71}}, "structure": {"cell": {"a": 8.685, "c": 20.749}, "sites": [["Zn", "6a", 0, 0, -0.001], ["Ti", "6a", 0, 0, 0.1386], ["Sn", "6a", 0, 0, 0.3508], ["P", "18b", -0.0009, 0.2975, 0.2436], ["O", "18b", 0.0011, 0.2028, 0.3055], ["O", "18b", 0.0128, 0.179, 0.9195], ["O", "18b", 0.1399, 0.4605, 0.8507], ["O", "18b", 0.1644, 0.4836, 0.237]], "relaxed_in": "r²SCAN+U (U = 1.4 eV on Ti)", "starting_structure": "a calculated one from the Materials Project"}, "ground_state": {"method": "r²SCAN+U", "program": "dft", "energy_above_hull_meV_per_atom": 47, "band_gap_eV": 1.26, "band_gap_with_spin_orbit_eV": 1.27, "magnetic_order": "ferromagnetic", "kind_of_order_is_decided_in_this_method": false}, "notes_on_the_results": {"notes": ["Both edges belong to the majority spin.", "Spin–orbit coupling doesn't change the gap in r²SCAN+U on this structure, and so is taken not to change HSE06's.", "The remaining notes are on the crystal's structure and ground state.", "The magnetic order is undecided, since the lowest states are too close to rank with confidence."]}, "run_times": {"this_property": ["HSE06 single point with band energies (36 atoms, 16 k-points, bands at 2 k-points, spin-polarised): 1.9 min on 16 vCPUs (AMD EPYC)."]}}